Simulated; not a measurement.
{"formula": "ZnMn3O7", "space_group": "R-3", "property": "band gap and magnetic moments under pressure", "method": {"name": "r²SCAN+U (U = 1.7 eV on Mn), from cells of slightly less and more volume with the shape and atoms relaxed, at 0 K", "program": "dft", "known_error": "In our tests of r²SCAN on nine mostly stiff crystals without moments, the gap's dE/d ln V was on average 1.0 eV from the measured one and its dE/dP 7 meV per GPa, though a soft crystal's error per GPa can be many times that, and those tests say nothing of a magnet's slopes."}, "notes": ["The remaining notes are on the crystal's structure and ground state.", "In our tests on oxides, the gap in r²SCAN with a U missed measured ones by 0.5 eV on average, and was about as often too wide as too narrow.", "r²SCAN+U can choose the wrong magnetic order, or give one to a crystal that really has none."], "values": {"gap_slope_with_pressure_meV_per_GPa": 19.3, "gap_slope_with_log_volume_eV": -1.9, "least_direct_gap_slope_with_log_volume_eV": -2.52, "log_moment_slope_with_log_volume": 0.25, "hydrostatic_bulk_modulus_GPa": 98.5}, "structure": {"cell": {"a": 7.561, "c": 14.253}, "sites": [["Zn", "6c", 0, 0, 0.1269], ["Mn", "18f", 0.0496, 0.2445, 0.6654], ["O", "6c", 0, 0, 0.2641], ["O", "18f", 0.0445, 0.2378, 0.4002], ["O", "18f", 0.0532, 0.2585, 0.9276]], "relaxed_in": "r²SCAN+U (U = 1.7 eV on Mn)", "starting_structure": "a calculated one from the Materials Project"}, "ground_state": {"method": "r²SCAN+U", "program": "dft", "energy_above_hull_meV_per_atom": 20, "band_gap_eV": 2.06, "magnetic_order": "ferromagnetic"}, "notes_on_the_results": {"notes": ["With 2% less and more volume (steps of 0.02 in ln V), and the shape and atoms relaxed, in the same magnetic order, the pressure changes by +2.05 and −1.89 GPa, which is a bulk modulus of 98.5 GPa. Each 1% of volume changes a by 0.14% and c by 0.72%.", "The r²SCAN+U gap changes by +36 meV when squeezed and by −39 meV when stretched, so dE/d ln V is −1.90 eV and dE/dP is 19.3 meV per GPa.", "The least direct gap changes by +49 meV when squeezed and by −52 meV when stretched, so its dE/d ln V is −2.52 eV and its dE/dP is 25.6 meV per GPa.", "The integral of the spin density's size, which is 0.89 μB per atom, changes by −0.49% when squeezed and by +0.51% when stretched, so d ln m/d ln V is 0.25. The net moment doesn't change."]}, "run_times": {"this_property": ["r²SCAN+U relaxation in a fixed cell, 5 runs (22 atoms, 162 k-points, spin-polarised): from 20 s (3 steps) to 32 s (4 steps) on 16 vCPUs (AMD EPYC), summing to 2.1 min.", "r²SCAN+U single point with band energies, 3 runs (22 atoms, 162 k-points, bands at 33 k-points, spin-polarised): 15 to 20 s each on 16 vCPUs (AMD EPYC), summing to 52 s.", "Together these used 47 vCPU-minutes."]}}